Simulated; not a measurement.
{"formula": "CoPt2Ge4", "space_group": "C2/m", "property": "magnetic moments under pressure", "method": {"name": "r²SCAN, from cells of slightly less and more volume with the shape and atoms relaxed, at 0 K", "program": "dft", "known_error": "In our tests of r²SCAN on three strongly magnetic metals, the net moment's fall with pressure was within 12% of the measured one in two of them, but three times too small in YFe₂, and in 29 crystals whose d ln m/d ln V was 1 or more, another meta-GGA found no magnetic order in half, and typically differed by a factor of two in the rest."}, "notes": ["The values leave out spin–orbit coupling.", "The remaining notes are on the crystal's structure and ground state.", "r²SCAN puts the magnetic metals Cr, Fe and Co too low in energy beside many of their compounds, so one that has been made can seem unstable, most of all where that element is among its competing phases.", "r²SCAN can give a metal moments that are too large, or that the real one lacks, and can choose the wrong order."], "structure": {"cell": {"a": 12.072, "b": 3.339, "c": 6.236, "beta": 116.89}, "sites": [["Co", "2a", 0, 0, 0], ["Pt", "4i", 0.2584, 0, 0.3035], ["Ge", "4i", 0.0815, 0, 0.428], ["Ge", "4i", 0.3651, 0, 0.0395]], "relaxed_in": "r²SCAN", "starting_structure": "a calculated one from the Alexandria database"}, "values": {"log_moment_slope_with_log_volume": 2.28, "hydrostatic_bulk_modulus_GPa": 130}, "ground_state": {"method": "r²SCAN", "program": "dft", "energy_above_hull_meV_per_atom": 51, "magnetic_order": "antiferromagnetic"}, "notes_on_the_results": {"notes": ["With 2% less and more volume (steps of 0.02 in ln V), and the shape and atoms relaxed, in the same magnetic order, the pressure changes by +2.75 and −2.46 GPa, which is a bulk modulus of 130 GPa. Each 1% of volume changes a by 0.24%, b by 0.60% and c by 0.16%, and the angles too.", "The integral of the spin density's size, which is 0.16 μB per atom, changes by −4.33% when squeezed and by +4.77% when stretched, so d ln m/d ln V is 2.28."]}, "run_times": {"this_property": ["r²SCAN relaxation in a fixed cell, 7 runs (14 atoms, 432 k-points, spin-polarised): from 30 s (2 steps) to 68 s (5 steps) on 16 vCPUs (AMD EPYC), summing to 6.7 min."]}}